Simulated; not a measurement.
{"formula": "YBiCu2O2Se2", "space_group": "P4mm", "property": "band gap under pressure", "method": {"name": "r²SCAN, from cells of slightly less and more volume with the shape and atoms relaxed, at 0 K", "program": "dft", "known_error": "In our tests of r²SCAN on nine mostly stiff crystals without moments, the gap's dE/d ln V was on average 1.0 eV from the measured one and its dE/dP 7 meV per GPa, though a soft crystal's error per GPa can be many times that."}, "notes": ["The remaining notes are on the crystal's structure and ground state.", "r²SCAN binds monovalent Cu in oxides too weakly against divalent Cu and the metal, by about 0.1 eV for each Cu atom in our test against measurement. So it makes Cu₂O unstable against CuO and Cu, though the real one is stable.", "The ground state's two gaps alone don't show whether spin–orbit coupling has inverted the bands.", "r²SCAN puts Cu's and Ag's filled d levels too high, so such a compound's gap is typically 0.6 to 1.1 eV too narrow, and can close.", "With spin–orbit coupling a gap in r²SCAN is usually too narrow, unless the bands are inverted, so it needn't be nearer the real one than the gap without."], "caution": "Some of these results are doubtful; see the notes after them.", "structure": {"cell": {"a": 3.89, "c": 8.886}, "sites": [["Y", "1a", 0, 0, 0], ["Bi", "1b", 0.5, 0.5, 0.2677], ["Cu", "2c", 0.5, 0, 0.6434], ["O", "2c", 0.5, 0, 0.13], ["Se", "1a", 0, 0, 0.47], ["Se", "1b", 0.5, 0.5, 0.8236]], "relaxed_in": "r²SCAN", "starting_structure": "a calculated one from the Open Quantum Materials Database"}, "values": {"gap_slope_with_pressure_meV_per_GPa": null, "gap_slope_with_log_volume_eV": null, "least_direct_gap_slope_with_log_volume_eV": -5.99, "hydrostatic_bulk_modulus_GPa": 86.3}, "ground_state": {"method": "r²SCAN", "program": "dft", "energy_above_hull_meV_per_atom": 60, "band_gap_eV": 0.81, "band_gap_with_spin_orbit_eV": 0.56, "magnetic_order": "none"}, "notes_on_the_results": {"notes": ["With 2% less and more volume (steps of 0.02 in ln V), and the shape and atoms relaxed, the pressure changes by +1.81 and −1.64 GPa, which is a bulk modulus of 86.3 GPa. Each 1% of volume changes a by 0.24% and c by 0.51%.", "The r²SCAN gap changes by +89 meV when squeezed and by −107 meV when stretched. Those make no single slope, as the top of the valence bands moves to another k-point when stretched. The squeezed side alone gives a dE/d ln V of −4.45 eV and the stretched side −5.34, and neither counts as a result.", "The least direct gap changes by +120 meV when squeezed and by −120 meV when stretched, so its dE/d ln V is −5.99 eV and its dE/dP is 69.4 meV per GPa.", "Spin–orbit coupling may invert the bands, and these values, which leave it out, could then be far off."]}, "run_times": {"this_property": ["r²SCAN relaxation in a fixed cell, 5 runs (8 atoms, 294 k-points): from 19 s (1 step) to 39 s (5 steps) on 4 vCPUs (AMD EPYC), summing to 2.2 min.", "r²SCAN single point with band energies, 3 runs (8 atoms, 192 k-points, bands at 26 k-points): 13 to 14 s each on 4 vCPUs (AMD EPYC), summing to 41 s.", "Together these used 12 vCPU-minutes."]}}